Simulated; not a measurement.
{"formula": "Zn2SnSiAs4", "space_group": "I-4", "property": "phonon spectrum", "method": {"name": "harmonic phonons by finite displacements in r²SCAN", "program": "The DFT code for the forces and phonopy 4.13 for the interpolation, with our own scripts for the force constants and sums", "known_error": "In our tests of r²SCAN on insulators without moments, the highest optical frequency at Γ, without any longitudinal shift, was typically 1.3% from the measured one (91 crystals) and the entropy at 298 K 1.2% (62), with nine in ten within about 6 and 4%, but one soft polar mode was 30% too low."}, "notes": ["The force constants are from frozen waves at 4 distinct wavevectors, on a superlattice that is at least 11 Å across.", "The LO–TO splitting is from Born charges and ε∞ found by perturbation theory with r²SCAN.", "The optical frequencies at Γ are without the shift of the longitudinal modes.", "The sums over the modes are given whether or not the crystal survives to each temperature, and leave out anharmonicity and thermal expansion.", "An instability between the calculated wavevectors could be missed, as could a weak one to a uniform strain.", "The Debye temperature is that of a Debye spectrum with the same mean frequency, and can lie far from the usual one, which rests on the sound waves.", "The dispersion's lines are in the reciprocal axes of the conventional cell, and run from Γ up to the wave that doubles the primitive cell. A point with * is interpolated, which is least sure for the lowest branches, and can make a real mode imaginary. At ζ = 0 the longitudinal modes have their shift for that direction.", "Wavevectors q are in the reciprocal axes of the conventional cell.", "The values leave out spin–orbit coupling."], "structure": {"cell": {"a": 5.733, "c": 11.356}, "sites": [["Zn", "2a", 0, 0, 0], ["Zn", "2c", 0, 0.5, 0.25], ["Sn", "2b", 0, 0, 0.5], ["Si", "2d", 0, 0.5, 0.75], ["As", "8g", 0.2297, 0.2454, 0.8672]], "relaxed_in": "r²SCAN", "starting_structure": "a calculated one from the Open Quantum Materials Database"}, "values": {"has_imaginary_modes": false, "highest_frequency_cm-1": 392, "optical_frequencies_at_gamma_cm-1": [73, 73, 89, 108, 108, 108, 185, 185, 190, 192, 214, 215, 222, 222, 228, 234, 234, 250, 372, 376, 376], "highest_longitudinal_frequency_at_gamma_cm-1": 384, "frequencies_at_zone_boundary_cm-1": {"q = (1/2, 1/2, 0)": [55, 58, 59, 65, 68, 77, 98, 102, 152, 158, 191, 192, 206, 212, 215, 220, 227, 231, 232, 237, 248, 376, 378, 392], "q = (0, 0, 1)": [60, 60, 67, 67, 70, 85, 85, 88, 120, 143, 197, 197, 212, 215, 220, 221, 221, 234, 234, 235, 248, 380, 387, 387], "q = (1/2, 0, 1/2)": [64, 70, 75, 77, 81, 94, 108, 111, 131, 138, 170, 176, 201, 207, 220, 224, 228, 231, 234, 244, 247, 359, 383, 385]}, "dispersion_cm-1": {"(ζ, 0, 0)": {"ζ = 0": [0, 0, 0, 73, 73, 89, 108, 108, 109, 185, 189, 190, 192, 214, 215, 222, 223, 228, 234, 242, 250, 372, 376, 384], "ζ = 1/4*": [38, 44, 61, 76, 80, 84, 100, 107, 115, 169, 177, 195, 200, 208, 212, 221, 227, 229, 234, 244, 249, 365, 378, 384], "ζ = 1/2*": [65, 69, 72, 74, 85, 96, 107, 108, 125, 147, 163, 185, 191, 212, 222, 225, 228, 230, 233, 244, 246, 359, 382, 385], "ζ = 3/4*": [66, 68, 72, 74, 76, 87, 93, 95, 126, 148, 173, 191, 199, 217, 221, 225, 229, 233, 237, 239, 242, 370, 386, 386], "ζ = 1": [60, 60, 67, 67, 70, 85, 85, 88, 120, 143, 197, 197, 212, 215, 220, 221, 221, 234, 234, 235, 248, 380, 387, 387]}, "(ζ, ζ, 0)": {"ζ = 0": [0, 0, 0, 73, 73, 89, 108, 108, 109, 185, 189, 190, 192, 214, 215, 222, 223, 228, 234, 242, 250, 372, 376, 384], "ζ = 1/8*": [25, 30, 47, 73, 80, 85, 101, 105, 115, 174, 183, 195, 200, 209, 211, 223, 223, 230, 234, 243, 250, 369, 378, 383], "ζ = 1/4*": [45, 59, 69, 77, 79, 84, 96, 102, 116, 167, 184, 192, 202, 204, 214, 224, 224, 232, 234, 242, 250, 366, 380, 384], "ζ = 3/8*": [58, 62, 65, 69, 76, 79, 90, 105, 132, 171, 184, 190, 202, 209, 218, 224, 227, 228, 233, 239, 248, 371, 379, 389], "ζ = 1/2": [55, 58, 59, 65, 68, 77, 98, 102, 152, 158, 191, 192, 206, 212, 215, 220, 227, 231, 232, 237, 248, 376, 378, 392]}, "(0, 0, ζ)": {"ζ = 0": [0, 0, 0, 73, 73, 89, 108, 108, 108, 185, 185, 190, 192, 214, 217, 222, 222, 234, 234, 237, 251, 376, 376, 379], "ζ = 1/4*": [18, 18, 33, 73, 73, 86, 105, 105, 106, 187, 187, 193, 195, 201, 222, 222, 225, 234, 234, 238, 250, 378, 378, 379], "ζ = 1/2*": [36, 36, 65, 73, 73, 79, 96, 96, 102, 181, 192, 192, 200, 202, 222, 222, 227, 234, 234, 240, 247, 380, 381, 381], "ζ = 3/4*": [52, 52, 70, 70, 72, 86, 89, 89, 105, 159, 196, 196, 207, 211, 222, 222, 223, 234, 234, 238, 248, 380, 385, 385], "ζ = 1": [60, 60, 67, 67, 70, 85, 85, 88, 120, 143, 197, 197, 212, 215, 220, 221, 221, 234, 234, 235, 248, 380, 387, 387]}}, "density_of_states": {"bin_width_cm-1": 20, "percent_of_modes": [0, 1, 4, 15, 9, 6, 2, 3, 6, 6, 9, 19, 7, 0, 0, 0, 0, 0, 5, 8]}, "mean_frequency_cm-1": 185, "mean_frequency_by_element_cm-1": {"Zn": 147, "Sn": 139, "Si": 333, "As": 178}, "debye_temperature_of_the_mean_frequency_K": 355, "widest_gap_cm-1": 108, "branch_groups": [{"branches": 21, "range_cm-1": [0, 251], "kinetic_energy_percent": {"As": 55, "Zn": 29, "Sn": 14}}, {"branches": 3, "range_cm-1": [359, 392], "kinetic_energy_percent": {"Si": 82, "As": 18}}], "zero_point_energy_meV_per_atom": 34.4, "vibrational_free_energy_meV_per_atom": {"50 K": 34, "100 K": 30, "200 K": 11, "298 K": -18, "600 K": -149, "1000 K": -383}, "vibrational_entropy_J_per_K_mol_atoms": {"50 K": 3.9, "100 K": 11.3, "200 K": 23.9, "298 K": 32.8, "600 K": 49.5, "1000 K": 62.1}, "isochoric_heat_capacity_J_per_K_mol_atoms": {"50 K": 7.1, "100 K": 14.7, "200 K": 21.1, "298 K": 23.0, "600 K": 24.4, "1000 K": 24.8}, "isochoric_specific_heat_at_298_K_J_per_g_K": 0.319, "mean_on_site_force_constant_N_per_m": {"Zn": 101, "Sn": 175, "Si": 200, "As": 167}, "rms_displacement_along_one_axis_at_298_K_Å": {"Zn": 0.107, "Sn": 0.091, "Si": 0.087, "As": 0.089}, "rms_displacement_along_one_axis_at_0_K_Å": {"Zn": 0.048, "Sn": 0.038, "Si": 0.049, "As": 0.041}, "rms_displacement_by_axis_at_298_K_Å": {"Zn": {"c": 0.107, "perpendicular to c": 0.107}, "Sn": {"c": 0.09, "perpendicular to c": 0.092}, "Si": {"c": 0.085, "perpendicular to c": 0.088}, "As": {"c": 0.089, "perpendicular to c": 0.089}}}, "ground_state": {"method": "r²SCAN", "program": "dft", "energy_above_hull_meV_per_atom": 7, "magnetic_order": "none"}, "notes_on_the_results": {"notes": ["The zone's boundary is listed only where a wave doubles the cell. The softest mode there has 40% of its kinetic energy on As, 35% on Sn and 24% on Zn, and moves the atoms mostly perpendicular to c.", "The remaining notes are on the crystal's structure and ground state.", "At its size, the gap in r²SCAN is typically 20 to 40% too narrow, by our tests, and can be under half the real one."]}, "run_times": {"this_property": ["r²SCAN single point (8 atoms, 288 k-points): 23 s on 4 vCPUs (AMD EPYC).", "r²SCAN single point, 58 runs: from 14 s (8 atoms, 288 k-points) to 46 s (16 atoms, 144 k-points) on 16 vCPUs (AMD EPYC), summing to 28 min.", "r²SCAN DFPT permittivity and Born charges with their ground state (8 atoms, 128 k-points, further k-points of its own for the field's response): 65 s on 16 vCPUs (AMD EPYC).", "phonopy, phonon spectrum and thermal properties from given force constants (8 atoms): 3 s on 4 vCPUs (AMD EPYC).", "phonopy, phonon density of states from given force constants (8 atoms): 3 s on 4 vCPUs (AMD EPYC).", "phonopy, phonon dispersion from given force constants (8 atoms): 2 s on 4 vCPUs (AMD EPYC).", "Together these used 7.8 vCPU-hours."]}}